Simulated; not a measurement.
{"formula": "CuSiAsS", "space_group": "R3m", "property": "electronic permittivity and Born charges", "method": {"name": "HSE06 perturbation theory, with the ions held, on the structure from r²SCAN", "program": "dft", "known_error": "In our tests of HSE06 on 19 crystals without moments, the electronic permittivity was typically 2% from the measured one, and at worst 35% too low."}, "notes": ["The structure's stability wasn't tested in HSE06.", "The remaining notes are on the crystal's structure and ground state.", "r²SCAN puts Cu's and Ag's filled d levels too high, so such a compound's gap is typically 0.6 to 1.1 eV too narrow, and can close."], "caution": "Some of these results are doubtful; see the notes after them.", "values": {"electronic_permittivity": null, "refractive_index": null, "principal_refractive_indices": null, "birefringence": null, "reflectance_below_the_gap": null, "electronic_polarisability_Å3_per_formula_unit": null, "electronic_permittivity_tensor": null, "born_charges_e": null}, "structure": {"cell": {"a": 3.774, "c": 18.502}, "sites": [["Cu", "3a", 0, 0, 0], ["Si", "3a", 0, 0, 0.4824], ["As", "3a", 0, 0, 0.8708], ["S", "3a", 0, 0, 0.3686]], "relaxed_in": "r²SCAN", "starting_structure": "a guess, made by putting other elements into another crystal's structure, and relaxing or resizing it with learned potentials"}, "ground_state": {"method": "r²SCAN", "program": "dft", "energy_above_hull_meV_per_atom": 0, "magnetic_order": "none"}, "notes_on_the_results": {"notes": ["The numbers that follow are only as calculated, and are too unsure to count as results. The response to a field didn't converge with the k-points of our usual mesh, nor with those of a finer one.", "Electronic permittivity ε∞, with the ions held: 8.83 in the plane of a and b and 8.80 along c, with a mean of 8.82. Well below the gap and above the vibrations, the mean gives a refractive index of 2.969, and the birefringence is 0.005, with the lower index for a field along c.", "Born charges in e, as means over directions: Cu +0.61, Si +2.05, As −1.03 (principal values −1.59, −1.59 and +0.09), S −1.63 (principal values −2.52, −1.19 and −1.19).", "Where the gap without exact exchange is narrow or closed, as it is here, HSE06's electronic permittivity can be far off."]}, "run_times": {"this_property": ["HSE06 single point (4 atoms, 108 k-points): 12 s on 16 vCPUs (Intel Xeon).", "HSE06 DFPT permittivity and Born charges with their ground state, 2 runs (4 atoms): 83 s (108 k-points) and 5.7 min (500 k-points) on 16 vCPUs (AMD EPYC).", "Together these used 1.9 vCPU-hours."]}}